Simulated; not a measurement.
{"formula": "Ca3LaSe4", "space_group": "I4/mmm", "property": "relaxed structure and formation energy", "method": {"name": "r²SCAN+rVV10", "program": "dft"}, "notes": ["A learned potential took the relaxation's first steps, and DFT finished it. No distortion of lower symmetry was looked for, except any that an order of spins or orbitals brings, so the crystal may be unstable against one.", "The hull is built from a list of measured and predicted phases of these elements, in the same method. Most of those were relaxed by a learned potential and then loosely by DFT, which in a few left the potential's cell as it was.", "The states at the Fermi level are averaged over about 0.1 eV.", "A label such as Ca1 counts that element's sites, in the structure's order.", "The formation energy is relative to fcc Ca, double hcp La and trigonal Se.", "Our list of phases has no other structure of this formula, so none was compared."], "structure": {"cell": {"a": 5.956, "c": 11.907}, "sites": [["Ca", "2a", 0, 0, 0], ["Ca", "4d", 0, 0.5, 0.25], ["La", "2b", 0, 0, 0.5], ["Se", "4c", 0, 0.5, 0], ["Se", "4e", 0, 0, 0.2458]], "relaxed_in": "r²SCAN+rVV10", "before_relaxation": {"source": "a calculated one from the Alexandria database", "space_group": "I4/mmm", "cell": {"a": 6.003, "c": 11.993}, "sites": [["Ca", "2a", 0, 0, 0], ["Ca", "4d", 0, 0.5, 0.25], ["La", "2b", 0, 0, 0.5], ["Se", "4c", 0, 0.5, 0], ["Se", "4e", 0, 0, 0.2467]]}}, "values": {"formation_energy_eV_per_atom": -2.275, "energy_above_hull_meV_per_atom": 46, "cohesive_energy_eV_per_atom": 4.98, "band_gap_eV": 0.0, "states_at_fermi_level_per_eV_per_atom": 0.25, "unenhanced_sommerfeld_coefficient_mJ_per_K2_per_mol_of_atoms": 0.59, "density_g_per_cm3": 4.52, "volume_Å3_per_atom": 26.4, "magnetic_order": "none", "dimensions_of_bonding": 3, "is_polar": false, "nearest_neighbours_Å": {"Ca–Se": 2.93, "La–Se": 2.98}, "neighbours": {"Ca1": "6 Se (2 at 2.93 and 4 at 2.98 Å) [CaSe₆ octahedron]", "Ca2": "6 Se at 2.98 Å [CaSe₆ octahedron]", "La": "6 Se (4 at 2.98 and 2 at 3.03 Å) [LaSe₆ octahedron]", "Se1": "4 Ca at 2.98 Å and 2 La at 2.98 Å", "Se2": "5 Ca (1 at 2.93 and 4 at 2.98 Å) and 1 La at 3.03 Å"}, "lowest_mixture_of_other_formulas": [{"formula": "CaSe", "space_group": "Fm-3m", "share_of_atoms": 0.75, "formation_energy_eV_per_atom": -2.337, "structure_is_from": "the Materials Project"}, {"formula": "LaSe", "space_group": "Fm-3m", "share_of_atoms": 0.25, "formation_energy_eV_per_atom": -2.274, "structure_is_from": "the Materials Project"}], "energy_above_that_mixture_meV_per_atom": 46}, "notes_on_the_results": {"notes": ["Through its 6 Se, Ca1 shares edges with 8 Ca and 4 La, and corners with 4 Ca (Ca–Se–Ca 180°) and 2 La. Through its 6 Se, Ca2 shares edges with 8 Ca and 4 La, and corners with 6 Ca (Ca–Se–Ca 178 to 180°). Through its 6 Se, La shares edges with 12 Ca, and corners with 2 Ca and 4 La (La–Se–La 180°).", "No lower state came from starting with parallel or opposed spins."], "on_the_method": {"known_error": "On compounds with a large volume per atom in our tests, it missed measured formation enthalpies by 0.06 eV per atom and volumes by 1.7% on average. Its competing phases and elements may have used any of our builds. Put on one zero, their energies agreed within 0.13 meV per atom in nine of ten, but about one magnetic run in fifty ended in another state."}}, "run_times": {"relaxation_and_ground_state": ["The learned potential PET-MAD, first guess at the structure, which DFT may not use (8 atoms): 10 s on 4 vCPUs (AMD EPYC).", "r²SCAN+rVV10 single point, 7 runs (8 atoms): from 8 s (144 k-points, light settings) to 22 s (432 k-points) on 4 vCPUs (Intel Xeon), summing to 1.8 min.", "r²SCAN+rVV10 single point, 2 runs (16 atoms, 72 k-points, spin-polarised, light settings): 11 to 14 s each on 16 vCPUs (Intel Xeon).", "r²SCAN+rVV10 relaxation (8 atoms, 200 k-points, 5 steps): 7 s on 16 vCPUs (Intel Xeon).", "r²SCAN+rVV10 single point with band energies (8 atoms, 200 k-points, bands at 112 k-points): 14 s on 16 vCPUs (Intel Xeon).", "Together these used 20 vCPU-minutes."]}}